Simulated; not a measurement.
{"formula": "Y3Zn4Al7", "space_group": "C2/m", "property": "optical response and colour of a metal", "method": {"name": "r²SCAN", "program": "dft", "known_error": "In our tests on 21 metals, its reflectance near 633 nm missed the measured one by 4 percentage points in the median, but by 19 to 28 in copper, TiN and AuAl₂, and in an earlier test by 38 in VN."}, "notes": ["The spectrum is that of independent particles, without local fields or spin–orbit coupling. The free electrons' damping isn't calculated, but taken as 0.1 eV. The transitions between bands are smeared by 0.1 eV, and their lifetimes, which would smooth peaks and dips, are left out.", "A reflectance is a flat surface's at normal incidence, and the colour is that of its mirror reflection in daylight. They and ε are means over polarisations. The film is free-standing and has that mean ε, and the sunlight is AM1.5G. The sphere is far smaller than the wavelength, and a value for a range is a mean over photon energy.", "The lowest plasmon is taken as the first energy at which ε₁ rises through zero with an ε₂ under 2, or under 5 if that zero is sharp. The strongest peak of energy loss can lie far higher. Over 8 eV ε₁ often grazes zero, so the plasmon can be many eV wide, and another zero could have counted. Its energy hasn't been tested against measurement."], "structure": {"cell": {"a": 15.805, "b": 4.173, "c": 9.796, "beta": 127.31}, "sites": [["Y", "2a", 0, 0, 0], ["Y", "4i", 0.3159, 0, 0.3101], ["Zn", "4i", 0.1287, 0, 0.8501], ["Zn", "4i", 0.3411, 0, 0.7292], ["Al", "2c", 0, 0, 0.5], ["Al", "4i", 0.1573, 0, 0.4237], ["Al", "4i", 0.3301, 0, 0.9729], ["Al", "4i", 0.4931, 0, 0.7092]], "relaxed_in": "r²SCAN", "starting_structure": "a calculated one from the Alexandria database"}, "values": {"unscreened_plasma_energy_of_free_electrons_eV": 4.17, "least_unscreened_plasma_energy_over_polarisations_eV": 3.42, "polarisation_of_plasmon_and_onset": "in the direction in which the crystal conducts best", "lowest_plasmon_eV": 14.47, "interband_onset_eV": null, "reflectance_percent": {"450 nm": 60, "550 nm": 59, "633 nm": 58, "650 nm": 58}, "permittivity_at_633_nm": {"ε1": 2.1, "ε2": 29}, "interband_ε2": {"0.5 eV": 86, "0.75 eV": 43, "1 eV": 28, "1.25 eV": 25, "1.5 eV": 27, "2 eV": 29, "3 eV": 21, "5 eV": 6.9}, "colour_CIELAB": {"L*": 81, "a*": 0, "b*": -1, "C*": 1}, "sunlight_absorbed_by_an_opaque_piece_percent": 39, "daylight_through_a_10_nm_film_percent": 16, "width_of_hyperbolic_range_eV": 0.0, "absorption_of_a_small_sphere_in_water_um2_per_um3": {"400 to 700 nm": 11, "700 to 1350 nm": 4.9}, "mean_interband_ε2_from_800_to_2500_nm": 36}, "ground_state": {"method": "r²SCAN", "program": "dft", "energy_above_hull_meV_per_atom": 17, "magnetic_order": "none"}, "notes_on_the_results": {"notes": ["The free electrons' plasma energy is 4.17 eV (4.8 along b, 4.1 at 22° from a and 3.4 at 15° from c). The plasmon is given for light polarised in the direction in which the crystal conducts best. That polarisation's ε₁ first rises through zero at 1.30 eV, but with an ε₂ of 24 that is too damped to count as a plasmon. The lowest zero that is sharp, or has little loss, is the plasmon at 14.47 eV.", "For light polarised in the direction in which the crystal conducts best, the ε₂ of the transitions between bands is already over 1 at 0.3 eV, the lowest energy that is looked at, so no onset is given. A clear window, in which it stays under 1 just above the plasmon, is looked for only where the plasmon lies under 5 eV.", "At 633 nm, depending on the polarisation, the reflectance runs from 56 to 61%, a contrast of 4 points by the unrounded values.", "The absorption of a small sphere of it in water has no strong, clear peak between 0.5 and 5 eV, but rises to 63 μm² per μm³ by 5 eV. The sphere's plasmon needs ε₁ near −3.5 and a small ε₂.", "From 1.98 eV to 2.22 eV, ε₁ is negative for one polarisation and positive for another, and that is the widest of several such stretches. But to count as hyperbolic it has to be larger in size than ε₂ in both, and no such range is 0.05 eV wide. Within that stretch it comes nearest at 2.11 eV, where ε is −2.4 + 29i nearly perpendicular to the ab plane and 2.4 + 28i along b."]}, "run_times": {"this_property": ["r²SCAN single point with independent-particle optics (14 atoms, 288 k-points, 90 empty bands, k·p interpolation between the k-points): 14 min on 16 vCPUs (AMD EPYC)."]}}